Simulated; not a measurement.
{"formula": "Ag4SnSb", "space_group": "P4mm", "property": "plasma frequency and Fermi velocity", "method": {"name": "r²SCAN", "program": "The DFT code and BoltzTraP2 26.3.1", "known_error": "In our tests on 28 metals, its plasma frequencies missed the measured ones by 13% in the median and were mostly too high, most of all in the magnets Fe and FeSn, at 1.7 and 2.6 times the measured."}, "notes": ["BoltzTraP2 interpolated the bands from 451 irreducible k-points. The sums over the Fermi surface are at 300 K, without spin–orbit coupling. The plasma frequency is Drude's, unscreened. All electrons are taken to have one mean free path λ, which isn't calculated. Correlations that make electrons heavier are left out."], "structure": {"cell": {"a": 4.262, "c": 6.86}, "sites": [["Ag", "1a", 0, 0, 0], ["Ag", "1b", 0.5, 0.5, 0.4223], ["Ag", "2c", 0.5, 0, 0.7087], ["Sn", "1a", 0, 0, 0.408], ["Sb", "1b", 0.5, 0.5, 0.011]], "relaxed_in": "r²SCAN", "starting_structure": "a calculated one from the Alexandria database"}, "values": {"plasma_frequency_eV": 6.01, "rms_fermi_velocity_1e5_m_per_s": 9.94, "resistivity_times_mean_free_path_1e-16_ohm_m2": 13.9, "lowest_plasma_frequency_eV": 5.08, "highest_plasma_frequency_eV": 6.43, "resistivity_times_mean_free_path_along_best_axis_1e-16_ohm_m2": 12.2, "resistivity_times_mean_free_path_along_worst_axis_1e-16_ohm_m2": 19.6}, "ground_state": {"method": "r²SCAN", "program": "dft", "energy_above_hull_meV_per_atom": 69, "magnetic_order": "none"}, "notes_on_the_results": {"notes": ["The plasma frequency is 6.43 eV in the ab plane and 5.08 along c, with a root mean square of 6.01. On their own k-mesh, these sums have 0.29 states per eV and atom at the Fermi level.", "The resistivity times λ is 12.2 × 10⁻¹⁶ Ω m² in the ab plane and 19.6 along c, with a harmonic mean of 13.9.", "The remaining notes are on the crystal's structure and ground state.", "The crystal's relaxation began in space group Pm with 6 atoms in the primitive cell, and ended within 0.03 Å of the higher symmetry of space group P4mm."]}, "run_times": {"this_property": ["r²SCAN single point with band energies (6 atoms, 360 k-points, bands at 162 k-points): 39 s on 4 vCPUs (AMD EPYC).", "r²SCAN single point with band energies, 2 runs (6 atoms, 360 k-points): 13 s (bands at 451 k-points) and 16 s (bands at 320 k-points) on 16 vCPUs (AMD EPYC).", "BoltzTraP2, band interpolation and Boltzmann transport, 2 runs (6 atoms, 5 bands): 8 s (162 irreducible k-points) and 9 s (451 irreducible k-points) on 4 vCPUs (AMD EPYC).", "Together these used 11 vCPU-minutes."]}}